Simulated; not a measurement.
{"formula": "ZrPd", "space_group": "Cmcm", "property": "relaxed structure and ground state", "method": {"name": "vdW-DF3-opt2", "program": "VASP 6.6.1", "in_general": "The crystal is relaxed with density functional theory in VASP, a plane-wave PAW code, using vdW-DF3-opt2, a nonlocal van der Waals functional, with spin. DFT starts from a learned potential's guess (PET-MAD or PET-OMat) where that lies near the starting structure, and from the starting structure too where the guess goes far. A few collinear magnetic orders are tried wherever a moment survives, and the relaxation keeps the starting symmetry unless such an order lowers it. All this is at 0 K, for perfectly ordered crystals, without zero-point energy, spin–orbit coupling or a Hubbard U. VASP gives the energies, forces and stresses, and our own optimiser moves the atoms and the cell, with the stress corrected for the finite cutoff."}, "values": {"volume_Å3_per_atom": 18.83, "density_g_per_cm3": 8.71, "formation_energy_eV_per_atom": -0.681, "band_gap_eV": 0.0, "magnetic_order": "none"}, "structure": {"cell": {"a": 3.353, "b": 10.342, "c": 4.345}, "sites": [["Zr", "4c", 0, 0.1416, 0.25], ["Pd", "4c", 0, 0.4111, 0.25]], "relaxed_in": "vdW-DF3-opt2", "starting_structure": "a calculated one from the Materials Project", "before_relaxation": {"space_group": "Cmcm", "cell": {"a": 3.377, "b": 10.417, "c": 4.333}, "sites": [["Zr", "4c", 0, 0.1408, 0.25], ["Pd", "4c", 0, 0.4108, 0.25]]}}, "notes_on_the_results": {"notes": ["Relaxed ZrPd: space group Cmcm, 4 atoms in the primitive cell, 18.83 Å³ per atom, 8.71 g/cm³", "Neighbours: Zr has 7 Pd (1 at 2.79, 4 at 2.80 and 2 at 2.91 Å) and 8 Zr (2 at 3.35, 4 at 3.54 and 2 at 3.65 Å). Pd has 7 Zr (1 at 2.79, 4 at 2.80 and 2 at 2.91 Å) and 2 Pd at 2.85 Å.", "Formation energy: −0.681 eV per atom, from hcp Zr (space group P6_3/mmc) and fcc Pd (space group Fm-3m, ferromagnetic in vdW-DF3-opt2, unlike the real metal).", "Magnetism: no moments. No lower state came from starting with parallel spins.", "Band gap (vdW-DF3-opt2): none, so it is a metal. The density of states at the Fermi level, averaged over about 0.1 eV, is 0.69 per eV per atom."]}, "run_times": {"this_calculation": ["VASP, vdW-DF3-opt2 single point, 3 runs (4 atoms, light settings): from 28 s (72 k-points, spin-polarised) to 42 s (320 k-points, spin-polarised) on 16 vCPUs, summing to 1.8 min.", "The learned potential PET-OMat, finite-difference Hessian to precondition DFT's relaxation, 2 runs (4 atoms): 7 to 8 s each on 4 vCPUs (Intel Xeon).", "VASP, vdW-DF3-opt2 relaxation, 2 runs (4 atoms): 2.8 min (240 k-points, 7 steps) and 8.4 min (1,536 k-points, 5 steps) on 16 vCPUs.", "VASP, vdW-DF3-opt2 single point with band energies (4 atoms, 576 k-points, bands at 256 k-points): 1.7 min on 16 vCPUs (AMD EPYC).", "Together these used 3.9 vCPU-hours."]}}